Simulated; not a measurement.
{"material": "amorphous Al₅₆Si₄₄ oxide", "nominal_atomic_percent": {"Al": 20.59, "O": 63.24, "Si": 16.18}, "how_its_cells_were_made": "The learned potential PET-MAD-S 1.6 cooled 6 melts of about 99 atoms (starting temperature 3700 to 4400 K) at 81 to 97 K/ps, with its pressure corrected to DFT's, to 45% of their starting temperature, and then to 300 K in a few ps. VASP, in r²SCAN+rVV10 without spin, then relaxed each glass's atoms and volume at 0 K. Springs kept the hot anions from pairing. So fast a quench leaves more disorder than a real glass has, and the composition may really crystallise or unmix.", "cell": "Number 2 of 6. One cell's values scatter about the glass's.", "atoms_in_the_cell": {"Al": 20, "O": 62, "Si": 16}, "structure": {"method": "A learned potential's quench, last relaxed in r²SCAN+rVV10 by our DFT code.", "cubic_cell_side_angstrom": 10.688, "positions_angstrom": {"Al": [[5.55, 1.58, 1.94], [4.2, 5.29, 4.29], [9.2, 8.79, 1.62], [2.56, 9.25, 8.2], [7.24, 0.51, 0.47], [0.09, 5.12, 4.59], [10.58, 1.72, 0.48], [2.67, 2.86, 8.6], [7.64, 8.29, 10.04], [7.44, 4.99, 3.62], [6.02, 5.88, 6.24], [3.67, 0.42, 10.45], [1.25, 4.92, 10.34], [10.36, 1.09, 3.31], [5.7, 10.07, 8.61], [1.66, 1.11, 5.98], [9.45, 7.26, 4.37], [1.33, 7.93, 10.48], [1.81, 7.55, 3.26], [8.47, 1.23, 8.91]], "O": [[9.27, 10.36, 2.92], [0.52, 3.49, 0.6], [8.91, 1.34, 10.64], [9.75, 5.23, 1.78], [3.28, 1.16, 5.41], [3.96, 3.79, 7.96], [0.46, 6.8, 4.08], [3.06, 6.93, 4.34], [8.77, 7.85, 2.96], [4.03, 5.25, 2.58], [0.54, 6.45, 10.18], [6.05, 5.5, 4.56], [2.26, 7.09, 1.6], [9.76, 2.45, 2.29], [0.53, 4.76, 6.21], [9.42, 7.79, 6.03], [5.21, 0.43, 0.62], [5.85, 8.49, 9.6], [5.74, 1.96, 5.36], [1.53, 10.63, 7.37], [4.3, 6.13, 6.19], [7.26, 3.27, 3.61], [0.43, 1.18, 4.81], [6.73, 2.39, 0.77], [8.0, 9.56, 0.53], [6.91, 0.49, 2.43], [0.66, 1.06, 9.73], [0.93, 9.17, 9.12], [9.7, 3.38, 7.91], [8.18, 1.12, 4.7], [1.36, 4.15, 8.77], [0.77, 4.12, 3.36], [7.93, 3.27, 6.15], [9.58, 0.23, 8.03], [4.88, 8.49, 5.2], [1.69, 9.3, 3.16], [3.97, 10.27, 8.83], [8.52, 7.19, 0.4], [4.83, 6.29, 8.73], [5.62, 4.2, 10.02], [3.04, 7.98, 9.57], [7.57, 2.9, 8.81], [2.78, 8.29, 6.78], [7.19, 9.43, 4.53], [8.18, 4.6, 10.52], [8.97, 5.49, 4.45], [4.7, 6.9, 0.64], [6.23, 9.89, 7.0], [3.79, 3.74, 4.92], [6.96, 0.36, 9.32], [6.93, 7.42, 6.41], [6.37, 4.71, 7.52], [2.6, 10.01, 0.66], [0.25, 8.92, 1.03], [8.37, 8.1, 8.51], [1.52, 2.47, 7.17], [8.59, 5.63, 7.46], [3.17, 1.96, 9.94], [2.9, 5.01, 0.16], [7.17, 5.56, 2.03], [0.71, 0.73, 1.83], [4.39, 1.93, 3.1]], "Si": [[6.31, 8.92, 5.77], [1.42, 9.95, 1.72], [0.51, 3.76, 7.42], [7.02, 3.5, 10.32], [5.07, 4.69, 8.59], [7.23, 2.43, 4.97], [0.38, 10.66, 8.59], [10.55, 3.86, 2.08], [8.39, 5.71, 1.03], [3.49, 5.98, 1.3], [8.5, 7.24, 7.19], [4.55, 7.43, 9.83], [7.83, 10.63, 3.65], [4.24, 2.22, 4.69], [8.16, 4.02, 7.57], [3.66, 7.56, 5.72]]}}, "density": {"method": "The volume that VASP's r²SCAN+rVV10 gave after the learned potential's quench.", "known_error": "It was 4% from the measured density (root mean square) in 45 oxide glasses and dense films.", "g_per_cm3": 2.69}, "thermal_conductivity": {"method": "Calculated by the harmonic theory of Allen and Feldman, in r²SCAN+rVV10 without spin, by our plane-wave PAW DFT code. That relaxed the cell's atoms again at its volume, to 0.003 eV/Å, and found its force constants by perturbation theory, at 500 eV and Γ. They were interpolated to 4×4×4 wavevectors, with the long-ranged forces of the Born charges. A mode's diffusivity sums its couplings to the others by the heat flux, and we gave that sum's delta function a Gaussian's standard deviation of 1.5 meV, which is four spacings of the lower half of the modes. The modes have Bose–Einstein statistics, and the structure is frozen at every temperature. Anharmonicity, the long free paths of sound waves, any electrons' heat and a film's interfaces are left out.", "known_error": "It usually reads low, and it failed its check on films. For about 55 bulk oxide glasses at room temperature, it gave a median 0.8 of the measured value, and 0.65 to 1.1 for eight in ten. About a quarter of those were measured as diffusivities, which we multiplied by our own heat capacities. For 19 oxide and nitride films the median was 0.8 too, but that range was 0.5 to 1.6, and it predicted the changes between one laboratory's films no better than assuming none. In–Zn and In–Ga–Zn oxides read 0.45 to 0.75, and no oxide of Hf or Zr could be checked. Other temperatures are nearly unchecked, and the cold values can be much lower still, as Si₃N₄'s was at 100 K.", "at_300_k_w_per_m_k": 1.08, "along_x_y_and_z_at_300_k_w_per_m_k": [1.07, 0.972, 1.18], "by_temperature_w_per_m_k": {"100 K": 0.486, "150 K": 0.71, "200 K": 0.871, "250 K": 0.988, "300 K": 1.08, "400 K": 1.19, "500 K": 1.26, "600 K": 1.31}}, "dielectric_response": {"method": "Perturbation theory in r²SCAN+rVV10 by our DFT code, on a shifted 2×2×2 mesh, with the ions' part from the harmonic modes at Γ. One soft mode can dominate that part in a cell.", "known_error": "These weren't themselves checked against measurements. In 356 oxide cells both constants were a median 2% above those of a method in VASP, whose static constant erred by about 25% against measured oxides. That one was 1.6 to 1.8 times too high for five of nine films with much La or Zr, and only 0.4 to 0.6 of the four highest measured constants, those of Nb₂O₅, SrTa₂O₆, LaLuO₃ and a bismuth borate.", "electronic_dielectric_constant": 2.49, "static_dielectric_constant": 5.95, "mean_born_charges_e": {"Al": 2.73, "O": -1.7, "Si": 3.17}}, "run_times": ["r²SCAN+rVV10 relaxation, perturbation theory with a field and Allen–Feldman sums in our DFT code (98 atoms): 388 s on 16 vCPUs (AMD EPYC)."]}